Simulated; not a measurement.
{"formula": "Ba2ZnBiSb", "space_group": "P2_1/m", "property": "orbital make-up of the electronic states", "method": {"name": "r²SCAN+rVV10, with Löwdin's projections of the states", "program": "our DFT code", "known_error": "In our tests on 61 crystals, our DFT code and VASP agreed within 0.05 eV on a centre and 1 point on a share nine times in ten, but another choice of orbitals often changes a share by 10 to 60% of itself, and typically moves a centre by 0.1 eV, or by 0.3 for an early metal's d and 0.7 for a metal's p."}, "notes": ["Our DFT code projects the states on free atoms' orbitals, made orthogonal by Löwdin's method, and our own script averages over energy, so counts and shares are approximate.", "A shell's centre is the mean energy of the middle 80% of its filled states, over all its element's atoms, and its marks are the means around their 10% and 90% points. Its count includes its share of the bonds, so a formally empty shell has one too.", "In our tests against measurement (in arXiv:1505.05245 and arXiv:2007.11150), r²SCAN put the d states of Zn and Cd 1.6 to 3.2 eV too high.", "Energies are from the valence-band top, and states are counted down to −17 eV. A shell may have gaps between its marks, so its centre is a mean and needn't be a level. Weight in a distant band can pull a mark far out, and the centre too.", "The shares of the highest filled and the lowest empty state are means over any states that are degenerate with them. Those within 0.3 eV can differ, since a flatter band nearby can outweigh that state.", "The rest of the states lies in shells that aren't named, such as most elements' outer s, or in no orbital, as between the atoms. Most metals' empty p shells aren't projected on, so their neighbours' counts and shares take in part of that weight.", "The empty d shell of Ba is projected on for the shares, and not for the counts.", "The d shell of Ba is wide enough to take in part of the neighbours' states, so its weight in the filled states can be too high.", "These states are calculated without spin–orbit coupling, which would split Ba 5p, Bi 6p and Sb 5p, and could mix or swap the make-up of the band edges.", "The remaining notes are on the crystal's structure and ground state.", "Without spin–orbit coupling, the gap in r²SCAN+rVV10 of a compound of Pb, Bi or Po can be far wider than the real one, as it is in PbTe and Bi₂Te₃."], "caution": "The crystal's structure or ground state is in some doubt; see the notes after the results.", "values": {"filled_shells": {"Ba 5p": {"electrons_per_atom": 6.0, "centre_eV": -13.71, "lower_mark_eV": -13.9, "upper_mark_eV": -13.4}, "Zn 3d": {"electrons_per_atom": 10.0, "centre_eV": -7.45, "lower_mark_eV": -7.6, "upper_mark_eV": -7.3}, "Bi 6s": {"electrons_per_atom": 1.9, "centre_eV": -10.61, "lower_mark_eV": -11.2, "upper_mark_eV": -8.5}, "Bi 6p": {"electrons_per_atom": 4.7, "centre_eV": -1.93, "lower_mark_eV": -4.5, "upper_mark_eV": -0.7}, "Sb 5s": {"electrons_per_atom": 1.8, "centre_eV": -8.4, "lower_mark_eV": -8.9, "upper_mark_eV": -6.5}, "Sb 5p": {"electrons_per_atom": 4.8, "centre_eV": -1.34, "lower_mark_eV": -3.1, "upper_mark_eV": -0.6}}, "shares_within_0.3_eV_of_the_valence_band_top_percent": {"Bi 6p": 44, "Sb 5p": 39, "Ba 5d": 11, "Zn 3d": 1, "the rest": 4}, "shares_within_0.3_eV_of_the_conduction_band_bottom_percent": {"Ba 5d": 32, "Bi 6p": 24, "Sb 5p": 12, "Bi 6s": 1, "the rest": 31}, "shares_of_the_highest_filled_state_percent": {"Sb 5p": 48, "Bi 6p": 44, "Ba 5d": 4, "Zn 3d": 1, "the rest": 3}, "shares_of_the_lowest_empty_state_percent": {"Bi 6p": 37, "Ba 5d": 25, "Sb 5p": 8, "Bi 6s": 1, "the rest": 29}}, "structure": {"cell": {"a": 7.284, "b": 5.01, "c": 10.053, "beta": 93.26}, "sites": [["Ba", "2e", 0.179, 0.25, 0.3644], ["Ba", "2e", 0.2552, 0.25, 0.9011], ["Zn", "2e", 0.5235, 0.25, 0.6392], ["Bi", "2e", 0.6884, 0.25, 0.3856], ["Sb", "2e", 0.7527, 0.25, 0.8615]], "relaxed_in": "r²SCAN+rVV10", "starting_structure": "a calculated one from the Alexandria database"}, "ground_state": {"method": "r²SCAN+rVV10", "program": "our DFT code", "energy_above_hull_meV_per_atom": 39, "magnetic_order": "none"}, "notes_on_the_results": {"notes": ["The highest energy at which Ba 5p holds most of the states is −13.54 eV, and the next band begins 2.45 eV above that.", "The remaining notes are on the crystal's structure and ground state.", "The crystal's relaxation moved far from the starting structure.", "Spin–orbit coupling takes the ground state's density of states at the Fermi level from 0.00 to 0.05 per eV per atom."]}, "run_times": {"this_property": ["Our DFT code, r²SCAN+rVV10 single point with density of states, 2 runs (10 atoms, 72 k-points, 528-point k-mesh for the density of states): 47 to 91 s each on 16 vCPUs (Intel Xeon).", "Of these, the runs added for the analysis of the shells (methods run: r²SCAN+rVV10) used 24 vCPU-minutes.", "Of these, the runs added for the analysis of the band edges (methods run: r²SCAN+rVV10) used 13 vCPU-minutes.", "A calculation may also rest on runs that weren't added for it."]}}